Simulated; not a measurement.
{"formula": "Rb2CaCuBr6", "space_group": "P4/mmm", "property": "relaxed structure and formation energy", "method": {"name": "r²SCAN+rVV10", "program": "dft"}, "notes": ["A learned potential took the relaxation's first steps, and DFT finished it. No distortion of lower symmetry was looked for, except any that an order of spins or orbitals brings, so the crystal may be unstable against one.", "The hull is built from a list of measured and predicted phases of these elements, in the same method. Most of those were relaxed by a learned potential and then loosely by DFT, which in a few left the potential's cell as it was.", "In our tests the cohesive energies of 22 transition metals missed by 0.4 eV per atom on average, and a compound carries its elements' errors in proportion.", "The states at the Fermi level are averaged over about 0.1 eV.", "A label such as Br1 counts that element's sites, in the structure's order.", "The formation energy is relative to bcc Rb, fcc Ca, fcc Cu and solid Br₂.", "Our list of phases has no other structure of this formula, so none was compared.", "Without a U, r²SCAN+rVV10 can turn an insulating oxide or halide with moments into a metal.", "r²SCAN+rVV10 can give a metal moments that are too large, or that the real one lacks, and can choose the wrong order."], "caution": "Some of these results are doubtful; see the notes after them.", "structure": {"cell": {"a": 5.483, "c": 10.479}, "sites": [["Rb", "2g", 0, 0, 0.2716], ["Ca", "1c", 0.5, 0.5, 0], ["Cu", "1d", 0.5, 0.5, 0.5], ["Br", "2e", 0, 0.5, 0.5], ["Br", "2f", 0, 0.5, 0], ["Br", "2h", 0.5, 0.5, 0.272]], "relaxed_in": "r²SCAN+rVV10", "before_relaxation": {"source": "a calculated one from the Alexandria database", "space_group": "P4/mmm", "cell": {"a": 5.592, "c": 10.705}, "sites": [["Rb", "2g", 0, 0, 0.2744], ["Ca", "1c", 0.5, 0.5, 0], ["Cu", "1d", 0.5, 0.5, 0.5], ["Br", "2e", 0, 0.5, 0.5], ["Br", "2f", 0, 0.5, 0], ["Br", "2h", 0.5, 0.5, 0.2733]]}}, "values": {"formation_energy_eV_per_atom": -1.587, "energy_above_hull_meV_per_atom": 59, "cohesive_energy_eV_per_atom": 3.28, "band_gap_eV": 0.0, "states_at_fermi_level_per_eV_per_atom": 0.1, "unenhanced_sommerfeld_coefficient_mJ_per_K2_per_mol_of_atoms": 0.22, "density_g_per_cm3": 3.97, "volume_Å3_per_atom": 31.5, "magnetic_order": "antiferromagnetic", "kind_of_order_is_decided_in_this_method": false, "net_moment_μB_per_formula_unit": 0.0, "dimensions_of_bonding": 3, "is_polar": false, "nearest_neighbours_Å": {"Cu–Br": 2.39, "Ca–Br": 2.74, "Rb–Br": 3.64}, "neighbours": {"Rb": "12 Br (4 at 3.64, 4 at 3.88 and 4 at 3.95 Å) [RbBr₁₂ cuboctahedron]", "Ca": "6 Br (4 at 2.74 and 2 at 2.85 Å) [CaBr₆ octahedron]", "Cu": "6 Br (2 at 2.39 and 4 at 2.74 Å, the nearest two 180° apart) [CuBr₆ octahedron, uneven bonds]", "Br1": "2 Cu at 2.74 Å (180° apart) and 4 Rb at 3.64 Å", "Br2": "2 Ca at 2.74 Å (180° apart) and 4 Rb at 3.95 Å", "Br3": "1 Cu at 2.39 Å, 1 Ca at 2.85 Å and 4 Rb at 3.88 Å"}, "lowest_mixture_of_other_formulas": [{"formula": "RbCaBr3", "space_group": "Cmcm", "share_of_atoms": 0.5, "formation_energy_eV_per_atom": -2.219, "structure_is_by_analogy": true}, {"formula": "RbCuBr3", "space_group": "I4/mcm", "share_of_atoms": 0.5, "formation_energy_eV_per_atom": -1.071, "structure_is_from": "OQMD"}], "energy_above_that_mixture_meV_per_atom": 59}, "notes_on_the_results": {"notes": ["Through its 6 Br, Ca shares corners with 4 Ca (Ca–Br–Ca 180°) and 2 Cu. Through its 6 Br, Cu shares corners with 2 Ca and 4 Cu (Cu–Br–Cu 180°). That count leaves out Rb.", "The magnetic order is undecided, since the lowest states are too close to rank with confidence.", "The Cu ions lie on a symmetry axis and, by a rough count from the net moment, may have their d level partly filled, and no run started from a Jahn–Teller distortion that alternates from ion to ion. So r²SCAN+rVV10 could have missed a gap that needs such a distortion, or an order of the orbitals or charges.", "Its electrons could fill whole bands, but these overlap the next by at least 1.35 eV."], "on_the_method": {"known_error": "On compounds with a large volume per atom in our tests, it missed measured formation enthalpies by 0.06 eV per atom and volumes by 1.7% on average. Its competing phases and elements may have used any of our builds. Put on one zero, their energies agreed within 0.13 meV per atom in nine of ten, but about one magnetic run in fifty ended in another state."}}, "run_times": {"relaxation_and_ground_state": ["The learned potential PET-MAD, first guess at the structure, which DFT may not use (10 atoms): 12 s on 4 vCPUs (AMD EPYC).", "r²SCAN+rVV10 single point, 4 runs (10 atoms): from 4 s (64 k-points, light settings) to 7 s (128 k-points, spin-polarised, light settings) on 4 vCPUs (AMD EPYC), summing to 23 s.", "r²SCAN+rVV10 single point, 10 runs (spin-polarised): from 7 s (20 atoms, 32 k-points, light settings) to 36 s (20 atoms, 196 k-points) on 16 vCPUs, summing to 2.9 min.", "r²SCAN+rVV10 relaxation (10 atoms, 128 k-points, spin-polarised, 4 steps): 16 s on 16 vCPUs (Intel Xeon).", "r²SCAN+rVV10 single point with band energies (20 atoms, 196 k-points, bands at 57 k-points, spin-polarised): 41 s on 16 vCPUs (AMD EPYC).", "Together these used 63 vCPU-minutes."]}}